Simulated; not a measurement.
{"material": "amorphous SiO₂/largely crystalline HfO₂ with an oxide layer of Nd, at 3.6×10¹⁴ cations/cm²", "family": "thinner and thicker dipole layers between amorphous silica and largely crystalline hafnia", "design": {"dopant": "Nd", "codopant": null, "share": 50, "cations": 4}, "added_cations_1e14_per_cm2": {"Nd": 3.63}, "method": "Learned potentials made this structure. NEP89 quenched the two films, and PET-MAD relaxed them, and then, with every mass set to 25 u, melted the middle of the stack at 5000 K, held it at 3200 K for 4.5 ps, cooled it to 1400 K in 9 ps and then to 100 K, and relaxed it. r²SCAN in our DFT code at 500 eV (PAW, Γ point, dipole correction) then relaxed it for up to 12 steps, towards 0.12 eV/Å. Atoms tagged 0 stayed where the potentials put them, and those tagged 2 moved as one body. The undoped stacks' and crystalline oxides' values were calculated beforehand in our DFT code, with the same PAW files. A threshold shift is the vacuum step of a blank, which is the same stack with a layer of HfO₂, less this stack's. The learned potential is poor for open 4f shells, so it melted La in place of Nd, and only the DFT relaxation tells the two apart. There Nd is trivalent, with its 4f electrons held in the core, so their levels are left out of the gap. The blank's layer has as many cations as this one. What HSE06 adds to the blank is taken from a blank with eight. No cell was tested for whether bonds still join the silica to the hafnia.", "check_against_measurements": "At this dose the method failed its check. With La, Al and Y, mean shifts from the blank were 0.165 V off, where predicting no shift gives 0.166, though the three came out in the measured order. From the stack with no layer, which wasn't the check's zero, they were 0.05 V off. The measured values were interpolated or scaled from other doses, and the other elements and quantities are unchecked at this one. No measured shift was compared for Nd.", "limits": "There is no silicon channel, gate metal or fixed charge, and the layer was put at the interface by hand. The potentials have no explicit long-range electrostatics. PET-MAD's energies favour large dipoles more than r²SCAN's do, so it probably exaggerates differences between layers. The slab's free faces can set its gap. The melt's height is fixed by an assumed volume for each oxide, which the added thickness mostly repeats.", "note": "This is one small glass. Its step scatters from glass to glass by 0.6 to 1.2 V, depending on the layer, so only the mean of many is a prediction. A state's shares are as our DFT code divides it among the atoms, and another division would give other shares.", "caution": "Some of these results are doubtful; see the notes after them.", "zero_of_the_shifts": "The blank only adds HfO₂ to HfO₂, which should shift nothing, yet its vacuum step lies 0.21 ± 0.05 V from that of the stack with no layer, for an unknown cause. So the zero of these shifts is unsure by about that much, and those from the blank were mostly more negative than the measured ones.", "threshold_shift_of_all_cells_V": {"mean": -0.3, "standard_error": 0.073, "cells": 127, "mean_from_the_stack_with_no_layer": -0.086}, "r2SCAN": {"vacuum_step_hafnia_less_silica_eV": -1.749, "slab_gap_eV": 4.045, "highest_filled_state_shares": {"O": 0.96, "Si": 0.01, "Hf": 0.02, "Nd": 0.01}, "lowest_empty_state_shares": {"O": 0.4, "Si": 0.0, "Hf": 0.6, "Nd": 0.0}, "threshold_shift_V": 0.832, "largest_force_left_eV_per_angstrom": 0.088, "dopants": {"Nd": {"effective_coordination_number": 4.68, "oxygen_bond_angstrom": 2.368, "share_of_its_oxygens_on_Si": 0.5, "share_of_its_oxygens_on_Hf": 0.5}}, "Si_O_Si_bridges": 44, "oxygens_on_one_Si": 8, "O_O_bonds": 0}, "structure_from_the_learned_potentials": {"cell_angstrom": [10.5, 10.5, 28.0], "elements": "O Si O O O O O O Si Si O O O Si O O O Si O O Si O O O Si Si O Si Si Si Si O O O O O O Si Si O Si O Si O O O O O Si Si O O O Si O O O Si O O Si O Si O O Si Si O O O O O Hf O O O Hf O O O O O O O O O Hf O Hf O O O O O O O Hf O O O O O Hf O Hf O O O Hf O Hf Hf Hf O O O Hf O Hf Hf O O O Hf Hf O Hf O Hf O O Hf O O O Hf O Hf Hf Hf O Hf O O O Nd O O Nd Nd O O O Nd", "tags": "1100001100011111010100011011000110001000100101011100010010010101011010002121112222112222121221221112211112122222121211112112212221221111121221111111111111", "positions_angstrom": [[9.593, 4.816, 12.713], [0.853, 1.012, 9.342], [7.84, 9.416, 5.731], [8.157, 5.403, 7.521], [1.144, 0.239, 5.978], [3.814, 4.537, 5.719], [7.553, 8.843, 10.049], [6.774, 0.87, 9.771], [5.002, 1.686, 6.254], [2.759, 5.348, 6.681], [5.724, 2.92, 5.508], [1.475, 2.856, 13.065], [5.126, 9.404, 10.46], [4.747, 8.868, 11.953], [6.129, 5.034, 16.659], [5.403, 7.325, 12.211], [7.448, 3.324, 9.029], [8.688, 5.423, 11.556], [1.737, 1.59, 8.1], [3.125, 8.964, 11.946], [8.158, 5.497, 5.893], [0.932, 2.723, 5.78], [3.029, 6.828, 6.1], [9.084, 5.002, 9.997], [5.127, 4.886, 15.314], [9.995, 9.21, 8.784], [10.021, 8.642, 10.29], [1.914, 2.529, 11.57], [6.322, 9.556, 6.297], [4.019, 7.942, 6.716], [8.679, 4.283, 8.571], [4.924, 5.456, 10.112], [8.433, 9.46, 12.5], [1.177, 5.092, 6.58], [6.14, 9.698, 7.915], [0.122, 8.522, 5.735], [0.896, 10.218, 12.684], [4.744, 5.787, 8.578], [5.435, 4.437, 5.962], [9.903, 0.354, 8.833], [5.799, 5.748, 12.58], [5.652, 0.36, 5.637], [0.051, 3.935, 6.358], [4.644, 4.615, 12.387], [9.838, 3.474, 7.753], [5.206, 2.867, 10.283], [8.956, 8.503, 7.771], [1.704, 10.339, 10.093], [2.102, 10.198, 11.654], [6.23, 2.266, 9.168], [4.578, 7.365, 8.152], [5.369, 8.294, 5.884], [9.338, 4.465, 5.404], [8.68, 8.568, 11.203], [8.583, 6.984, 5.493], [2.973, 9.179, 6.625], [0.734, 2.162, 10.497], [1.333, 9.26, 6.582], [5.412, 1.902, 7.799], [2.816, 3.685, 10.859], [9.041, 8.372, 6.149], [6.061, 5.79, 14.199], [1.845, 1.586, 6.48], [7.077, 5.141, 11.803], [5.596, 4.886, 7.524], [4.366, 4.099, 10.875], [6.387, 9.815, 9.524], [3.397, 1.702, 6.071], [4.941, 3.32, 14.965], [3.217, 5.222, 8.264], [0.969, 8.95, 8.139], [6.674, 5.241, 5.264], [6.553, 7.797, 22.31], [2.015, 2.298, 15.656], [0.01, 6.058, 22.683], [9.331, 6.012, 19.073], [8.263, 9.477, 17.313], [1.405, 5.993, 18.942], [2.451, 9.554, 22.731], [5.256, 9.546, 22.68], [2.77, 4.299, 20.907], [0.05, 4.31, 20.72], [4.216, 7.85, 16.98], [9.653, 0.69, 17.084], [2.452, 6.049, 22.724], [8.026, 0.8, 20.919], [6.552, 0.797, 22.307], [7.698, 9.551, 22.736], [0.156, 4.454, 18.429], [0.057, 0.801, 20.723], [6.634, 2.767, 18.26], [0.002, 2.562, 22.674], [2.776, 0.799, 20.915], [2.485, 10.114, 15.213], [5.307, 7.791, 20.722], [8.028, 7.804, 20.926], [3.073, 9.532, 16.986], [1.681, 8.054, 17.364], [6.779, 9.54, 18.81], [5.299, 4.296, 20.714], [2.446, 2.553, 22.725], [6.655, 6.069, 18.926], [5.651, 0.824, 18.506], [9.269, 2.396, 15.191], [2.873, 2.335, 17.427], [0.058, 7.815, 20.731], [3.64, 4.199, 17.52], [8.023, 4.305, 20.914], [3.89, 6.048, 21.197], [7.693, 2.551, 22.725], [9.14, 6.054, 21.21], [1.302, 4.303, 22.303], [2.839, 6.135, 17.258], [5.305, 0.793, 20.719], [4.217, 9.576, 18.98], [5.255, 6.042, 22.675], [5.491, 7.881, 18.56], [9.697, 9.527, 19.014], [0.211, 7.623, 18.645], [7.914, 6.113, 17.436], [5.251, 2.549, 22.672], [5.336, 9.722, 13.203], [3.731, 5.696, 15.465], [1.308, 7.804, 22.313], [1.303, 0.803, 22.308], [4.129, 6.184, 18.992], [3.892, 9.55, 21.202], [7.698, 6.047, 22.734], [9.136, 2.554, 21.2], [8.978, 4.395, 17.028], [0.008, 9.562, 22.694], [3.886, 2.55, 21.196], [1.309, 2.769, 18.613], [4.258, 2.404, 19.111], [6.899, 7.859, 16.855], [8.34, 2.33, 17.009], [7.087, 0.693, 16.948], [6.548, 4.298, 22.302], [0.226, 0.96, 18.72], [9.144, 9.554, 21.214], [2.777, 7.802, 20.918], [5.352, 4.325, 18.586], [9.33, 2.541, 18.922], [9.353, 7.613, 17.175], [1.104, 5.023, 16.684], [0.231, 4.073, 14.594], [4.316, 0.847, 16.916], [8.641, 7.052, 11.771], [3.745, 1.46, 14.282], [0.063, 0.324, 14.659], [2.913, 1.183, 11.853], [8.662, 9.523, 15.314], [1.936, 0.386, 17.992], [7.128, 8.504, 14.102]]}, "structure_after_r2SCAN": {"cell_angstrom": [10.5, 10.5, 28.0], "elements": "O Si O O O O O O Si Si O O O Si O O O Si O O Si O O O Si Si O Si Si Si Si O O O O O O Si Si O Si O Si O O O O O Si Si O O O Si O O O Si O O Si O Si O O Si Si O O O O O Hf O O O Hf O O O O O O O O O Hf O Hf O O O O O O O Hf O O O O O Hf O Hf O O O Hf O Hf Hf Hf O O O Hf O Hf Hf O O O Hf Hf O Hf O Hf O O Hf O O O Hf O Hf Hf Hf O Hf O O O Nd O O Nd Nd O O O Nd", "tags": "1100001100011111010100011011000110001000100101011100010010010101011010002121112222112222121221221112211112122222121211112112212221221111121221111111111111", "positions_angstrom": [[9.646, 4.826, 12.673], [0.856, 1.0, 9.329], [7.84, 9.416, 5.731], [8.157, 5.403, 7.521], [1.144, 0.239, 5.978], [3.814, 4.537, 5.719], [7.531, 8.79, 10.009], [6.817, 0.859, 9.755], [5.002, 1.686, 6.254], [2.759, 5.348, 6.681], [5.724, 2.92, 5.508], [1.584, 2.858, 13.026], [5.121, 9.447, 10.445], [4.744, 8.869, 11.919], [6.207, 5.094, 16.505], [5.438, 7.338, 12.124], [7.448, 3.324, 9.029], [8.719, 5.417, 11.528], [1.737, 1.59, 8.1], [3.12, 8.93, 11.904], [8.158, 5.497, 5.893], [0.932, 2.723, 5.78], [3.029, 6.828, 6.1], [9.123, 5.006, 9.975], [5.197, 4.936, 15.175], [9.995, 9.21, 8.784], [10.011, 8.633, 10.283], [1.955, 2.512, 11.514], [6.322, 9.556, 6.297], [4.019, 7.942, 6.716], [8.679, 4.283, 8.571], [4.952, 5.446, 10.099], [8.379, 9.47, 12.434], [1.177, 5.092, 6.58], [6.14, 9.698, 7.915], [0.122, 8.522, 5.735], [0.856, 10.205, 12.557], [4.744, 5.787, 8.578], [5.435, 4.437, 5.962], [9.903, 0.354, 8.833], [5.845, 5.764, 12.478], [5.652, 0.36, 5.637], [0.051, 3.935, 6.358], [4.668, 4.637, 12.353], [9.838, 3.474, 7.753], [5.235, 2.845, 10.287], [8.956, 8.503, 7.771], [1.746, 10.334, 10.038], [2.112, 10.172, 11.602], [6.248, 2.249, 9.161], [4.578, 7.365, 8.152], [5.369, 8.294, 5.884], [9.338, 4.465, 5.404], [8.656, 8.55, 11.172], [8.583, 6.984, 5.493], [2.973, 9.179, 6.625], [0.746, 2.149, 10.487], [1.333, 9.26, 6.582], [5.412, 1.902, 7.799], [2.85, 3.667, 10.806], [9.041, 8.372, 6.149], [6.158, 5.843, 14.086], [1.845, 1.586, 6.48], [7.109, 5.108, 11.723], [5.596, 4.886, 7.524], [4.398, 4.087, 10.851], [6.396, 9.812, 9.514], [3.397, 1.702, 6.071], [4.986, 3.376, 14.851], [3.217, 5.222, 8.264], [0.969, 8.95, 8.139], [6.674, 5.241, 5.264], [6.664, 7.892, 22.116], [2.027, 2.47, 15.575], [0.121, 6.153, 22.49], [9.419, 6.092, 18.878], [8.343, 9.554, 17.136], [1.493, 6.081, 18.757], [2.563, 9.649, 22.537], [5.368, 9.641, 22.486], [2.881, 4.394, 20.713], [0.162, 4.405, 20.526], [4.281, 7.976, 16.772], [9.733, 0.748, 16.895], [2.563, 6.144, 22.531], [8.137, 0.895, 20.725], [6.663, 0.892, 22.113], [7.809, 9.646, 22.543], [0.247, 4.549, 18.239], [0.168, 0.896, 20.53], [6.719, 2.852, 18.074], [0.113, 2.656, 22.48], [2.887, 0.894, 20.722], [2.394, 10.265, 15.082], [5.418, 7.886, 20.528], [8.14, 7.899, 20.732], [3.113, 9.648, 16.793], [1.755, 8.157, 17.195], [6.858, 9.616, 18.614], [5.41, 4.391, 20.52], [2.557, 2.648, 22.532], [6.75, 6.164, 18.738], [5.723, 0.904, 18.296], [9.337, 2.426, 15.008], [2.949, 2.435, 17.303], [0.17, 7.91, 20.537], [3.701, 4.309, 17.392], [8.134, 4.4, 20.72], [4.001, 6.143, 21.003], [7.804, 2.646, 22.531], [9.252, 6.149, 21.016], [1.413, 4.398, 22.11], [2.92, 6.246, 17.076], [5.416, 0.888, 20.525], [4.305, 9.676, 18.782], [5.366, 6.137, 22.482], [5.563, 7.972, 18.351], [9.78, 9.613, 18.833], [0.292, 7.709, 18.458], [7.999, 6.185, 17.247], [5.362, 2.644, 22.479], [5.305, 9.696, 13.194], [3.825, 5.784, 15.311], [1.419, 7.899, 22.12], [1.414, 0.898, 22.114], [4.222, 6.302, 18.795], [4.003, 9.645, 21.008], [7.809, 6.142, 22.541], [9.247, 2.649, 21.006], [9.069, 4.471, 16.811], [0.119, 9.657, 22.501], [3.998, 2.645, 21.002], [1.379, 2.865, 18.459], [4.365, 2.486, 18.923], [6.967, 7.922, 16.643], [8.416, 2.406, 16.828], [7.163, 0.779, 16.774], [6.659, 4.393, 22.108], [0.303, 1.046, 18.528], [9.256, 9.649, 21.02], [2.888, 7.897, 20.725], [5.445, 4.412, 18.401], [9.408, 2.624, 18.725], [9.426, 7.694, 16.999], [1.163, 5.154, 16.492], [0.312, 4.082, 14.511], [4.37, 0.94, 16.695], [8.627, 7.044, 11.768], [3.644, 1.607, 14.176], [-0.014, 0.358, 14.49], [2.936, 1.157, 11.814], [8.691, 9.573, 15.153], [2.039, 0.486, 17.876], [7.09, 8.501, 14.016]]}, "notes_on_the_results": {"known_limit": "Where our DFT code holds a lanthanide's 4f shell in the core, it uses pslibrary's PAW files with an added f projector. That projector was set by agreement with VASP, so a repeat in VASP isn't wholly independent. "}, "run_times": ["melt and quench of 2 cells with the learned potential PET-MAD, 64 runs (154 atoms): 2,499 to 5,071 s each on 4 vCPUs (AMD EPYC, Intel Xeon).", "r²SCAN relaxation in our DFT code, 127 runs (154 atoms): 107 to 627 s each on 16 vCPUs (AMD EPYC, Intel Xeon).", "HSE06 single point in our DFT code, 4 runs (154 atoms): 523 to 857 s each on 16 vCPUs (AMD EPYC, Intel Xeon)."]}